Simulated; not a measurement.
{"formula": "CoPd4Au", "space_group": "Pmmm", "property": "plasma frequency and Fermi velocity", "method": {"name": "r²SCAN", "program": "The DFT code and BoltzTraP2 26.3.1", "known_error": "In our tests on 28 metals, its plasma frequencies missed the measured ones by 13% in the median and were mostly too high, most of all in the magnets Fe and FeSn, at 1.7 and 2.6 times the measured."}, "notes": ["BoltzTraP2 interpolated the bands from 969 irreducible k-points. The sums over the Fermi surface are at 300 K, without spin–orbit coupling. The plasma frequency is Drude's, unscreened. All electrons are taken to have one mean free path λ, which isn't calculated. Correlations that make electrons heavier are left out.", "These are the figures of the magnetic order that is given, and can change much with that order.", "The remaining notes are on the crystal's structure and ground state.", "r²SCAN puts the magnetic metals Cr, Fe and Co too low in energy beside many of their compounds, so one that has been made can seem unstable, most of all where that element is among its competing phases.", "r²SCAN can give a metal moments that are too large, or that the real one lacks, and can choose the wrong order."], "structure": {"cell": {"a": 2.764, "b": 3.865, "c": 8.372}, "sites": [["Co", "1a", 0, 0, 0], ["Pd", "2q", 0, 0, 0.3232], ["Pd", "2t", 0.5, 0.5, 0.1554], ["Au", "1h", 0.5, 0.5, 0.5]], "relaxed_in": "r²SCAN", "starting_structure": "a calculated one from the Alexandria database"}, "values": {"plasma_frequency_eV": 5.43, "rms_fermi_velocity_1e5_m_per_s": 5.06, "resistivity_times_mean_free_path_1e-16_ohm_m2": 10.6, "lowest_plasma_frequency_eV": 4.7, "highest_plasma_frequency_eV": 6.08, "resistivity_times_mean_free_path_along_best_axis_1e-16_ohm_m2": 7.61, "resistivity_times_mean_free_path_along_worst_axis_1e-16_ohm_m2": 15.4, "spin_polarisation_of_current_percent": 32}, "ground_state": {"method": "r²SCAN", "program": "dft", "energy_above_hull_meV_per_atom": 30, "magnetic_order": "ferromagnetic"}, "notes_on_the_results": {"notes": ["The plasma frequency is 6.08 eV along a, 5.42 along c and 4.70 along b, with a root mean square of 5.43.", "The resistivity times λ is 7.61 × 10⁻¹⁶ Ω m² along a, 11.5 along c and 15.4 along b, with a harmonic mean of 10.6.", "The mean plasma frequency is 4.40 eV for the majority spin and 3.17 eV for the minority spin, which add in squares. In these sums the two spins have 0.14 and 0.52 states per eV and atom, with root-mean-square velocities of 9.04 and 3.32 × 10⁵ m/s. With one relaxation time, the current's spin polarisation is 32%, in favour of the majority spin."]}, "run_times": {"this_property": ["r²SCAN single point with band energies, 6 runs (6 atoms, 936 k-points, spin-polarised): from 17 s (bands at 150 k-points) to 23 s (bands at 320 k-points) on 16 vCPUs (AMD EPYC), summing to 2.0 min.", "BoltzTraP2, band interpolation and Boltzmann transport, 3 runs (6 atoms): from 42 s (18 bands, 392 irreducible k-points) to 59 s (20 bands, 969 irreducible k-points) on 4 vCPUs (AMD EPYC), summing to 2.4 min.", "Together these used 42 vCPU-minutes."]}}